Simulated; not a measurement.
{"formula": "KClO3", "space_group": "P2_1/m", "property": "relaxed structure and ground state", "method": {"name": "LDA", "program": "dft", "in_general": "The crystal is relaxed with density functional theory in a plane-wave PAW code, using LDA, the local density approximation, with spin. DFT starts from a learned potential's guess (PET-MAD or PET-OMat) where that lies near the starting structure, and from the starting structure too where the guess goes far. A few collinear magnetic orders are tried wherever a moment survives, and the relaxation keeps the starting symmetry unless such an order lowers it. All this is at 0 K, for perfectly ordered crystals, without zero-point energy, spin–orbit coupling, a Hubbard U or long-range dispersion forces.", "caveats": ["Its PAW files were made for PBE, and in tests two programs' LDA formation energies typically differed by 0.01 eV per atom, and by 0.02 in oxides."]}, "structure": {"cell": {"a": 4.481, "b": 5.433, "c": 6.617, "beta": 107.17}, "sites": [["K", "2e", 0.1514, 0.25, 0.2915], ["Cl", "2e", 0.4473, 0.25, 0.8315], ["O", "2e", 0.7942, 0.25, 0.8843], ["O", "4f", 0.3361, 0.0304, 0.6957]], "relaxed_in": "LDA", "starting_structure": "a measured one from the Crystallography Open Database", "before_relaxation": {"space_group": "P2_1/m", "cell": {"a": 4.63, "b": 5.568, "c": 6.968, "beta": 108.37}, "sites": [["K", "2e", 0.1469, 0.25, 0.2914], ["Cl", "2e", 0.4465, 0.25, 0.8255], ["O", "2e", 0.7844, 0.25, 0.8835], ["O", "4f", 0.3399, 0.0361, 0.6943]]}}, "values": {"volume_Å3_per_atom": 15.39, "density_g_per_cm3": 2.64, "formation_energy_eV_per_atom": -1.066, "band_gap_eV": 5.25, "least_direct_gap_eV": 5.26, "magnetic_order": "none"}, "measured": ["Measured at an unlisted temperature: a = 4.630 Å, b = 5.568 Å, c = 6.968 Å and β = 108.37° (Acta Crystallographica B 37, 913, 1981; COD 2106873). The relaxed volume is 9.7% smaller. In the measured cell, the relaxed fractional coordinates put every atom within 0.05 Å of its measured place."], "notes_on_the_results": {"notes": ["Relaxed KClO₃: space group P2_1/m, 10 atoms in the primitive cell, 15.39 Å³ per atom, 2.64 g/cm³", "Neighbours: K has 9 O at 2.68 to 2.99 Å. Cl has 3 O at 1.49 Å. O1 has 1 Cl at 1.49 Å and 3 K (1 at 2.70 and 2 at 2.99 Å). O2 has 1 Cl at 1.49 Å and 3 K (1 at 2.68, 1 at 2.74 and 1 at 2.82 Å).", "Formation energy: −1.066 eV per atom, from bcc K (space group Im-3m), Cl₂ molecules and O₂ molecules.", "Magnetism: no moments survive from a start with parallel spins.", "Band gap (LDA): 5.25 eV, indirect, from a point near k = (0.5, 0.21, −0.5) to a point near k = (0.5, 0.32, −0.5). At their nearest, the two edges' k-points lie 0.13 Å⁻¹ apart. The least direct gap is 5.26 eV, at a point near k = (0.5, 0.28, −0.5). Here k is in the reciprocal axes of the conventional cell."]}, "run_times": {"this_calculation": ["LDA single point, 2 runs (10 atoms): 5 s (60 k-points, spin-polarised) and 6 s (240 k-points) on 4 vCPUs (AMD EPYC).", "LDA relaxation (10 atoms, 60 k-points, 9 steps): 10 s on 4 vCPUs (AMD EPYC).", "LDA single point with band energies, 3 runs (10 atoms, 60 k-points): from 3 s (bands at 8 k-points) to 7 s (bands at 131 k-points) on 4 vCPUs (AMD EPYC), summing to 14 s.", "Together these used 2.3 vCPU-minutes."]}}